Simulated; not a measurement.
{"formula": "AlIrCl6", "space_group": "C2", "property": "electric field gradients and quadrupole couplings", "method": {"name": "r²SCAN+rVV10", "program": "dft", "known_error": "These runs use's own PAW data, which differ from the ground state's."}, "notes": ["The gradients are for atoms at rest. Vzz is the tensor's principal value of largest size. A coupling is the size of eQVzz/h, for the isotope's tabulated quadrupole moment Q (Stone, IAEA, INDC(NDS)-0833, 2021). A site's number counts its element's sites in the structure's order.", "Spin–orbit coupling is left out, which can move the gradients at and beside Ir. In our tests it moved some heavy elements' by next to nothing, and Bi's in Bi₂Se₃ by over half.", "The remaining notes are on the crystal's structure and ground state.", "In our tests on compounds of Rh, Ir, Pd, Pt or Au with oxygen or a halogen, the gap in r²SCAN+rVV10 was typically 30 to 50% narrower than HSE06's, which may itself be too wide."], "caution": "Some of these results are doubtful; see the notes after them.", "values": {"sites": {"Al": {"Vzz_1e21_V_per_m2": 0.34, "asymmetry": 0.01, "isotope": "27Al", "quadrupole_coupling_size_MHz": 1.21, "highest_NQR_line_MHz": 0.363}, "Ir": {"Vzz_1e21_V_per_m2": 0.34, "asymmetry": 0.8, "Vzz_axis": "at 53° to its shortest bond (to Cl)", "isotope": "191Ir", "quadrupole_coupling_size_MHz": 6.75, "highest_NQR_line_MHz": 3.72}, "Cl1": {"Vzz_1e21_V_per_m2": -17.1, "asymmetry": 0.88, "isotope": "35Cl", "quadrupole_coupling_size_MHz": 33.8, "highest_NQR_line_MHz": 18.9}, "Cl2": {"Vzz_1e21_V_per_m2": -17.1, "asymmetry": 0.89, "isotope": "35Cl", "quadrupole_coupling_size_MHz": 33.8, "highest_NQR_line_MHz": 19.0}, "Cl3": {"Vzz_1e21_V_per_m2": -17.2, "asymmetry": 0.89, "isotope": "35Cl", "quadrupole_coupling_size_MHz": 33.9, "highest_NQR_line_MHz": 19.0}}}, "structure": {"cell": {"a": 5.955, "b": 10.309, "c": 6.052, "beta": 108.43}, "sites": [["Al", "2a", 0, 0, 0], ["Ir", "2a", 0, 0.3332, 0], ["Cl", "4c", 0.2205, 0.1652, 0.2309], ["Cl", "4c", 0.2485, 0.9913, 0.7712], ["Cl", "4c", 0.2476, 0.8436, 0.2292]], "relaxed_in": "r²SCAN+rVV10", "starting_structure": "a calculated one from the Open Quantum Materials Database"}, "ground_state": {"method": "r²SCAN+rVV10", "program": "dft", "energy_above_hull_meV_per_atom": 0, "magnetic_order": "none"}, "notes_on_the_results": {"notes": ["By Löwdin's projections in the DFT code, Ir's d orbitals hold 7.68 electrons, and dxy + dx²−y² − (dxz + dyz)/2 − dz² is −0.02, with z along the axis of Vzz. These counts move charge from anions to cations, so they compare only between sites with like neighbours, and to about 0.03 electron. A positive imbalance makes Vzz more positive, but uneven p orbitals, which aren't counted, often outweigh it.", "The gradient at Ir is less sure than the known error says.", "Where the asymmetry is near 1, Vzz's sign and axis say little."]}, "run_times": {"this_property": ["r²SCAN+rVV10 single point with electric field gradients (8 atoms, 240 k-points): 30 s on 4 vCPUs (Intel Xeon).", "r²SCAN+rVV10 single point (8 atoms, 240 k-points): 44 s on 4 vCPUs (Intel Xeon).", "Together these used 4.9 vCPU-minutes."]}}